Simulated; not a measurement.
{"layers_of": "Cp", "formula": "C5H5", "series": "Only the coverage changes.", "abbreviations": {"Cp": "cyclopentadienyl, C5H5"}, "face": "Cu(111)", "about": "Part of a network of reactions for the thermal atomic layer deposition of Cu on itself. The slab was cut from the crystal at rev-vdW-DF2's lattice (a = 3.608 Å), and is 6.2 Å thick, with its lowest 50% of atoms held. In rev-vdW-DF2's tests of this slab with Cl, CO and an adatom, a finer k-mesh than the energies' moved an energy of adsorption by up to 0.02 eV (1.4%), a wider cell (where the site was the same) by 0.03 eV (2.2%), and more held layers by 0.04 eV (3.0%), where the percentages are of those energies' mean size.", "method": "Plane-wave PAW DFT in our DFT code. rev-vdW-DF2 made the structures and vibrations, from starts that learned potentials proposed, and r²SCAN+rVV10, optB88-vdW and RPBE are single points on those structures. optB88-vdW is close kin to rev-vdW-DF2, so their agreement shows little. RPBE has no dispersion, so it binds large fragments too weakly, to the slab and to each other. A star marks what is adsorbed. Energies are electronic, with no zero-point energy unless they say so. PET-MAD ran with D3 dispersion. The slab is Cu100, with its lowest 50 atoms held, in a cell of 1.41 nm² by 25 Å, with a dipole correction. Its k-mesh is 2×2 shifted for structures and 3×3 shifted for energies, which are extrapolated from a Gaussian smearing of 0.2 eV. Each energy had a search for lower electronic states. rev-vdW-DF2's also tested for a magnet, and the other methods have spin only where it found one. Each layer is the lowest that was found with every copy whole and touching the slab, and with no atom of the slab over about 1.8 Å from its site. It has to repeat with the cell, so an order that doesn't fit is missed. Copies may not come within bonding distance, of about 1.25 single bonds, except by metal, Si or B atoms, or as bare P. Nothing here tests a layer against breaking up, or against a compound of the film. The cell holds only a few copies, and some counts can't pack evenly in it. So where the binding jumps, and by how much, depends on the cell as well as on the ligand. ", "known_errors": ["Against 9 binding energies of H, O and small molecules on Ru, Rh and Ir, derived from measurements, the mean absolute error was 0.33 eV (29% of the mean size) in rev-vdW-DF2, 0.49 (43%) in r²SCAN+rVV10, 0.33 (29%) in optB88-vdW and 0.29 (25%) in RPBE. In rev-vdW-DF2, all of them were too strong. RPBE's error is mostly that of NH₃ and two alkanes, which it binds too weakly or not at all. In rev-vdW-DF2, 7 differences between them of over 0.2 eV (0.61 on average) were 25% off, and 100% had the right sign. So rev-vdW-DF2 missed our pass mark (0.2 eV and 25%, with differences under 50% off and 85% right in sign). Trends between faces are barely tested. No measured case had a halogen, a precursor or a large ligand, or was on Mo or a compound.", "Against the 7 densest layers seen in vacuum on Ru and Rh, the mean absolute error was 0.10 of a layer (17% of the mean size) in rev-vdW-DF2, 0.14 (23%) in r²SCAN+rVV10, 0.10 (17%) in optB88-vdW and 0.08 (14%) in RPBE. Ours end where one more molecule binds by under 30 kT, partly at assumed temperatures, and Cl's and Br's were 56% and 31% too dense in rev-vdW-DF2, though slow sticking may limit the measured ones. Against 2 measured falls of binding with coverage on Ru, the mean absolute error was 0.18 eV (41% of the mean size) in rev-vdW-DF2, 0.15 (34%) in r²SCAN+rVV10, 0.18 (40%) in optB88-vdW and 0.07 (16%) in RPBE. So rev-vdW-DF2 met our pass mark (20% in the layers, and 0.2 eV and 50% in the falls). No measured case was of a large ligand, or on Mo or a compound.", "For 42 random fragments and faces, a search twice as long from another seed differed by 0.010 eV a copy on average over 216 counts (4% of their mean change with coverage), and 0.24 at worst, where no atom of the slab had moved by over 0.8 Å. Where one had, it was 0.037 eV a copy on average over 69 counts (11% of their mean change with coverage), and 0.23 at worst.", "In 54 random cases with no spin in the narrower cells, VASP's r²SCAN+rVV10 gave the changes in a copy's mean energy with coverage within 0.011 eV of this program's on average (2.4% of their mean size), and 0.05 eV at worst."], "search": "At each count the learned potential PET-MAD began 64 to 96 relaxations, of ordered and random arrangements and of changes to the lowest. Another learned potential also ranked the lowest, with short anneals. DFT relaxed up to 4 of each count, and a lower one may exist.", "reaction": "5 CH4(g) → (Cp)* + 7.5 H2(g)", "how_to_read": "A further copy's energy is the mean for those added since the row before. Structures have z from the clean slab's highest atom, and leave out H. Distances between copies leave out H.", "clean_face_in_rev-vdW-DF2": {"sides_Å": [[12.76, 0.0], [-6.38, 11.05]], "repeats_of_its_smallest_cell": 25, "work_function_eV": 5.04, "highest_atoms_Å": "Cu 0.00 1.47 -2.06; Cu -1.28 3.68 -2.06; Cu -2.55 5.89 -2.06; Cu -3.83 8.10 -2.06; Cu -5.10 10.31 -2.06; Cu 2.55 1.47 -2.06; Cu 1.27 3.68 -2.06; Cu 0.00 5.89 -2.06; Cu -1.28 8.10 -2.06; Cu -2.55 10.31 -2.06; Cu 5.10 1.47 -2.06; Cu 3.83 3.68 -2.06; Cu 2.55 5.89 -2.06; Cu 1.27 8.10 -2.06; Cu 0.00 10.31 -2.06; Cu 7.65 1.47 -2.06; Cu 6.38 3.68 -2.06; Cu 5.10 5.89 -2.06; Cu 3.83 8.10 -2.06; Cu 2.55 10.31 -2.06; Cu 10.20 1.47 -2.06; Cu 8.93 3.68 -2.06; Cu 7.65 5.89 -2.06; Cu 6.38 8.10 -2.06; Cu 5.10 10.31 -2.06; Cu 1.27 0.74 0.00; Cu 0.00 2.95 0.00; Cu -1.28 5.16 0.00; Cu -2.55 7.37 0.00; Cu -3.83 9.57 0.00; Cu 3.82 0.74 0.00; Cu 2.55 2.95 0.00; Cu 1.27 5.16 0.00; Cu 0.00 7.37 0.00; Cu -1.28 9.57 0.00; Cu 6.37 0.74 0.00; Cu 5.10 2.95 0.00; Cu 3.82 5.16 0.00; Cu 2.55 7.37 0.00; Cu 1.27 9.57 0.00; Cu 8.93 0.74 0.00; Cu 7.65 2.95 0.00; Cu 6.37 5.16 0.00; Cu 5.10 7.37 0.00; Cu 3.82 9.57 0.00; Cu 11.48 0.74 0.00; Cu 10.20 2.95 0.00; Cu 8.93 5.16 0.00; Cu 7.65 7.37 0.00; Cu 6.37 9.57 0.00"}, "layers": [{"copies": 1, "per_nm²": 0.7, "each_further_copy_eV": {"rev-vdW-DF2": 5.19, "r²SCAN+rVV10": 5.56, "optB88-vdW": 5.19, "RPBE": 6.93, "range": "1.74 eV, 30% of their mean size (0.37 eV without RPBE)", "signs": "agree"}, "in_rev-vdW-DF2": {"copies_by_their_bonds": {"C to 1 Cu (×4)": 1}, "bonds_to_the_slab_Å": {"C–Cu": "2.19 to 2.33"}, "mean_bader_charge_e": -0.26, "work_function_eV": 4.54, "largest_move_of_a_slab_atom_Å": 0.12, "structure_Å": "C 1.24 3.43 2.24; C 0.10 2.57 2.24; C 0.58 1.21 2.25; C 2.00 1.24 2.25; C 2.42 2.62 2.22"}}, {"copies": 2, "per_nm²": 1.4, "each_further_copy_eV": {"rev-vdW-DF2": 5.27, "r²SCAN+rVV10": 5.67, "optB88-vdW": 5.25, "RPBE": 7.05, "range": "1.80 eV, 31% of their mean size (0.42 eV without RPBE)", "signs": "agree"}, "mean_of_all_copies_eV": {"rev-vdW-DF2": 5.23, "r²SCAN+rVV10": 5.61, "optB88-vdW": 5.22, "RPBE": 6.99}, "in_rev-vdW-DF2": {"copies_by_their_bonds": {"C to 1 Cu (×4)": 2}, "bonds_to_the_slab_Å": {"C–Cu": "2.21 to 2.36"}, "to_the_nearest_other_copy_Å": "3.84", "mean_bader_charge_e": -0.31, "work_function_eV": 4.23, "largest_move_of_a_slab_atom_Å": 0.12, "structure_Å": "C -1.06 9.33 2.25; C -2.35 8.73 2.27; C -2.20 7.31 2.25; C -0.79 7.03 2.27; C -0.09 8.27 2.27; C 3.36 12.20 2.26; C 2.63 10.98 2.26; C 3.57 9.89 2.24; C 4.88 10.46 2.26; C 4.76 11.88 2.25"}}, {"copies": 3, "per_nm²": 2.1, "each_further_copy_eV": {"rev-vdW-DF2": 5.37, "r²SCAN+rVV10": 5.8, "optB88-vdW": 5.31, "RPBE": 7.1, "range": "1.79 eV, 30% of their mean size (0.49 eV without RPBE)", "signs": "agree"}, "mean_of_all_copies_eV": {"rev-vdW-DF2": 5.28, "r²SCAN+rVV10": 5.68, "optB88-vdW": 5.25, "RPBE": 7.03}, "in_rev-vdW-DF2": {"copies_by_their_bonds": {"C to 1 Cu (×3)": 3}, "bonds_to_the_slab_Å": {"C–Cu": "2.22 to 2.34"}, "to_the_nearest_other_copy_Å": "4.48 to 4.58", "mean_bader_charge_e": -0.34, "work_function_eV": 4.02, "largest_move_of_a_slab_atom_Å": 0.12, "structure_Å": "C -2.49 2.02 2.29; C -1.85 3.29 2.30; C -0.42 3.07 2.28; C -0.21 1.66 2.29; C -1.47 1.01 2.26; C 7.61 6.64 2.29; C 6.79 7.79 2.29; C 5.41 7.36 2.27; C 5.41 5.93 2.29; C 6.76 5.48 2.28; C -0.39 7.65 2.28; C 0.96 8.09 2.29; C 0.98 9.52 2.26; C -0.39 9.96 2.29; C -1.23 8.82 2.29"}}, {"copies": 4, "per_nm²": 2.8, "each_further_copy_eV": {"rev-vdW-DF2": 5.5, "r²SCAN+rVV10": 5.94, "optB88-vdW": 5.43, "RPBE": 7.57, "range": "2.14 eV, 35% of their mean size (0.51 eV without RPBE)", "signs": "agree"}, "mean_of_all_copies_eV": {"rev-vdW-DF2": 5.33, "r²SCAN+rVV10": 5.74, "optB88-vdW": 5.29, "RPBE": 7.16}, "in_rev-vdW-DF2": {"copies_by_their_bonds": {"C to 1 Cu (×3)": 3, "C to 1 Cu (×2)": 1}, "bonds_to_the_slab_Å": {"C–Cu": "2.24 to 2.37"}, "to_the_nearest_other_copy_Å": "3.53 to 3.55", "mean_bader_charge_e": -0.36, "work_function_eV": 3.99, "largest_move_of_a_slab_atom_Å": 0.13, "structure_Å": "C 2.45 0.36 2.31; C 1.41 1.33 2.28; C 2.02 2.63 2.30; C 3.42 2.46 2.31; C 3.71 1.05 2.29; C -2.25 6.61 2.32; C -1.20 5.63 2.26; C 0.05 6.34 2.27; C -0.23 7.73 2.30; C -1.65 7.90 2.34; C 6.22 9.03 2.25; C 4.98 8.32 2.26; C 5.24 6.93 2.30; C 6.66 6.76 2.35; C 7.27 8.04 2.33; C 9.31 1.01 2.28; C 9.93 2.30 2.28; C 8.90 3.28 2.31; C 7.64 2.61 2.30; C 7.90 1.20 2.31"}}, {"copies": 5, "per_nm²": 3.5, "each_further_copy_eV": {"rev-vdW-DF2": 6.99, "r²SCAN+rVV10": 7.51, "optB88-vdW": 6.93, "RPBE": 9.0, "range": "2.07 eV, 27% of their mean size (0.58 eV without RPBE)", "signs": "agree"}, "mean_of_all_copies_eV": {"rev-vdW-DF2": 5.67, "r²SCAN+rVV10": 6.1, "optB88-vdW": 5.62, "RPBE": 7.53}, "in_rev-vdW-DF2": {"copies_by_their_bonds": {"C to 1 Cu (×3)": 2, "C to 1 Cu; H to 1 Cu": 1, "C to 1 Cu": 1, "C to 1 Cu (×4)": 1}, "bonds_to_the_slab_Å": {"C–Cu": "2.17 to 2.33", "H–Cu": "1.85"}, "to_the_nearest_other_copy_Å": "3.03 to 3.31", "mean_bader_charge_e": -0.36, "work_function_eV": 4.16, "largest_move_of_a_slab_atom_Å": 0.14, "structure_Å": "C 3.88 1.78 2.26; C 5.16 2.42 2.25; C 6.16 1.39 2.26; C 5.50 0.13 2.25; C 4.08 0.38 2.23; C -1.87 7.78 2.81; C -2.26 6.93 3.83; C -1.59 5.67 3.66; C -0.78 5.75 2.54; C -0.92 7.09 1.96; C 2.03 9.64 2.71; C 1.32 8.77 3.53; C 1.86 7.47 3.39; C 2.92 7.52 2.48; C 3.07 8.90 2.03; C 7.64 7.26 2.18; C 6.23 7.11 2.27; C 5.92 5.72 2.25; C 7.15 5.00 2.15; C 8.22 5.95 2.09; C 0.67 1.01 2.25; C -0.50 0.19 2.25; C -1.64 1.03 2.24; C -1.18 2.39 2.28; C 0.24 2.38 2.28"}}, {"copies": 6, "per_nm²": 4.3, "each_further_copy_eV": {"rev-vdW-DF2": 7.33, "r²SCAN+rVV10": 8.13, "optB88-vdW": 7.16, "RPBE": 9.0, "range": "1.84 eV, 23% of their mean size (0.97 eV without RPBE)", "signs": "agree"}, "mean_of_all_copies_eV": {"rev-vdW-DF2": 5.94, "r²SCAN+rVV10": 6.43, "optB88-vdW": 5.88, "RPBE": 7.77}, "in_rev-vdW-DF2": {"copies_by_their_bonds": {"C to 1 Cu": 3, "C to 1 Cu (×4)": 2, "C to 1 Cu (×5)": 1}, "bonds_to_the_slab_Å": {"C–Cu": "2.15 to 2.36"}, "to_the_nearest_other_copy_Å": "3.16 to 3.17", "mean_bader_charge_e": -0.34, "work_function_eV": 4.61, "largest_move_of_a_slab_atom_Å": 0.29, "structure_Å": "C 6.67 4.60 2.15; C 7.08 3.23 2.18; C 8.50 3.18 2.13; C 8.99 4.54 2.08; C 7.86 5.40 2.11; C 2.13 0.41 3.76; C 3.11 1.25 4.36; C 4.29 1.18 3.61; C 4.07 0.29 2.51; C 2.71 -0.20 2.65; C 3.25 5.22 2.15; C 1.85 5.57 2.18; C 1.09 4.37 2.15; C 2.01 3.26 2.10; C 3.34 3.80 2.12; C 8.43 -1.11 4.37; C 8.18 0.16 3.77; C 7.37 -0.05 2.65; C 7.14 -1.47 2.51; C 7.79 -2.10 3.62; C -2.67 6.54 4.40; C -1.44 6.08 3.82; C -1.19 6.86 2.69; C -2.29 7.79 2.51; C -3.17 7.58 3.62; C 5.46 7.85 2.15; C 6.43 8.91 2.18; C 5.74 10.15 2.14; C 4.33 9.88 2.10; C 4.16 8.46 2.12"}}], "denser_layers": "With 7 copies PET-MAD's relaxations left no such layer: a copy rose out of contact with the slab (47 starts); two copies came within bonding distance (17 starts). DFT didn't try that count. So the last row is where the search ended, and a real layer may saturate before or after it.", "whether_the_methods_agree_on_further_copies": {"margin_eV": 0.05, "on_each_member's_sign": {"agree": 6, "disagree": 0}, "on_each_pair's_order": {"agree": 13, "disagree": 0, "too_close_to_tell": 2}}, "run_times": ["a search for a fragment's layers with the learned potential PET-MAD (170 atoms): 4,962 s on 16 vCPUs (Intel Xeon).", "anneals by molecular dynamics, and relaxations with a learned potential, and not DFT, 6 runs (110 to 160 atoms): 108 to 166 s each on one shared H100.", "relaxations with a learned potential, and not DFT, 6 runs (110 to 160 atoms): 2 to 3 s each on one shared H100.", "rev-vdW-DF2 relaxation of a slab in our DFT code, 23 runs (100 to 160 atoms): 52 to 2,832 s each on 16 vCPUs (AMD EPYC, Intel Xeon).", "rev-vdW-DF2 single point on a slab in our DFT code, with a search for lower electronic states, 6 runs (100 to 140 atoms): 39 to 1,690 s each on 16 vCPUs (AMD EPYC, Intel Xeon).", "r²SCAN+rVV10 single point on a slab in our DFT code, with a search for lower electronic states, 7 runs (100 to 160 atoms): 264 to 1,038 s each on 16 vCPUs (AMD EPYC, Intel Xeon).", "optB88-vdW single point on a slab in our DFT code, with a search for lower electronic states, 7 runs (100 to 160 atoms): 122 to 368 s each on 16 vCPUs (AMD EPYC, Intel Xeon).", "RPBE single point on a slab in our DFT code, with a search for lower electronic states, 7 runs (100 to 160 atoms): 97 to 230 s each on 16 vCPUs (AMD EPYC, Intel Xeon).", "a run of our DFT code that needed more memory, 2 runs (150 to 160 atoms): 589 to 839 s each on 16 vCPUs (AMD EPYC, Intel Xeon).", "rev-vdW-DF2 single point on a slab in our DFT code, with a search for lower electronic states, 2 runs (150 to 160 atoms): 975 to 1,054 s each on 32 vCPUs (Intel Xeon)."]}